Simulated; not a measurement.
{"formula": "Au8Si", "space_group": "I4/mmm", "property": "relaxed structure and formation energy", "method": {"name": "r²SCAN", "program": "dft", "known_error": "On alloys and other crystals with few anions or none in our tests, it missed measured formation enthalpies by 0.05 eV per atom and volumes by 1.5% on average. Its competing phases and elements may have used any of our builds. Put on one zero, their energies agreed within 0.13 meV per atom in nine of ten, but about one magnetic run in fifty ended in another state."}, "notes": ["A learned potential took the relaxation's first steps, and DFT finished it. No distortion of lower symmetry was looked for, except any that an order of spins or orbitals brings, so the crystal may be unstable against one.", "The values with spin–orbit coupling rest on a further run, with no atom moved. All the others leave it out.", "The hull is built from a list of measured and predicted phases of these elements, in the same method. Most of those were relaxed by a learned potential and then loosely by DFT, which in a few left the potential's cell as it was.", "In our tests the cohesive energies of 22 transition metals missed by 0.4 eV per atom on average, and a compound carries its elements' errors in proportion.", "The states at the Fermi level are averaged over about 0.1 eV.", "A label such as Au1 counts that element's sites, in the structure's order.", "The formation energy is relative to fcc Au and diamond Si.", "Our list of phases has no other structure of this formula, so none was compared."], "caution": "Some of these results are doubtful; see the notes after them.", "structure": {"cell": {"a": 8.753, "c": 4.059}, "sites": [["Au", "8h", 0.3373, 0.3373, 0], ["Au", "8i", 0.3304, 0, 0], ["Si", "2a", 0, 0, 0]], "relaxed_in": "r²SCAN", "before_relaxation": {"source": "a calculated one from the Alexandria database", "space_group": "I4/mmm", "cell": {"a": 8.776, "c": 4.158}, "sites": [["Au", "8h", 0.3364, 0.3364, 0], ["Au", "8i", 0.3297, 0, 0], ["Si", "2a", 0, 0, 0]]}}, "values": {"formation_energy_eV_per_atom": 0.105, "energy_above_hull_meV_per_atom": 116, "cohesive_energy_eV_per_atom": 3.46, "band_gap_eV": 0.0, "states_at_fermi_level_per_eV_per_atom": 0.33, "unenhanced_sommerfeld_coefficient_mJ_per_K2_per_mol_of_atoms": 0.77, "density_g_per_cm3": 17.13, "volume_Å3_per_atom": 17.28, "magnetic_order": "none", "formation_energy_with_spin_orbit_eV_per_atom": 0.102, "band_gap_with_spin_orbit_eV": 0.0, "states_at_fermi_level_with_spin_orbit_per_eV_per_atom": 0.34, "dimensions_of_bonding": 3, "is_polar": false, "nearest_neighbours_Å": {"Au–Au": 2.85, "Au–Si": 2.86}, "neighbours": {"Au1": "10 Au at 2.85 to 2.96 Å and 2 Si at 2.86 Å [cuboctahedron]", "Au2": "11 Au at 2.88 to 2.97 Å and 1 Si at 2.89 Å [cuboctahedron]", "Si": "12 Au (8 at 2.86 and 4 at 2.89 Å) [cuboctahedron]"}, "lowest_mixture_of_other_formulas": [{"formula": "Au4Si", "space_group": "I-42m", "share_of_atoms": 0.556, "formation_energy_eV_per_atom": -0.019, "structure_is_from": "OQMD"}, {"formula": "Au", "share_of_atoms": 0.444}], "energy_above_that_mixture_meV_per_atom": 116}, "notes_on_the_results": {"notes": ["In a separate calculation of its elastic constants at 0 K, a strain lowered the structure's energy, so it came out mechanically unstable. These values are for it undistorted.", "No lower state came from starting with parallel or opposed spins."]}, "run_times": {"relaxation_and_ground_state": ["The learned potential PET-MAD, first guess at the structure, which DFT may not use (9 atoms): 12 s on 4 vCPUs (Intel Xeon).", "r²SCAN single point, 7 runs: from 9 s (9 atoms, 81 k-points, spin-polarised) to 43 s (18 atoms, 96 k-points, spin-polarised, light settings) on 4 vCPUs (Intel Xeon), summing to 2.5 min.", "r²SCAN single point, 2 runs (18 atoms, 96 k-points, spin-polarised, light settings): 9 to 16 s each on 16 vCPUs (AMD EPYC).", "r²SCAN relaxation, 2 runs (9 atoms): 6 s (320 k-points, 8 steps) and 10 s (648 k-points, 6 steps) on 16 vCPUs (AMD EPYC).", "r²SCAN single point with band energies (9 atoms, 320 k-points, bands at 134 k-points): 10 s on 16 vCPUs (Intel Xeon).", "r²SCAN single point with density of states (9 atoms, 192 k-points, 1,536-point k-mesh for the density of states): 57 s on 4 vCPUs (Intel Xeon).", "r²SCAN+SOC single point with density of states (9 atoms, 192 k-points, 1,536-point k-mesh for the density of states): 23 s on 16 vCPUs (AMD EPYC).", "Together these used 34 vCPU-minutes."]}}